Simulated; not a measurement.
{"formula": "K2PmSmTe4", "space_group": "P2/m", "property": "refractive index and optical absorption", "method": {"name": "r²SCAN+rVV10 by independent particles, moved to HSE06's gap, without excitons, local fields, phonons or spin–orbit coupling", "program": "our DFT code", "known_error": "We have no test with 4f electrons held in the core, and in our tests on 54 other crystals with direct gaps over 1.2 eV, it missed the refractive index measured below the gap by 3% on average."}, "notes": ["If p, d or f levels of Te form a band edge, spin–orbit coupling mixes them, which can brighten a weak or forbidden transition, though not one that parity forbids, and can shrink the spread between polarisations. The 4f electrons of Pm and Sm are held in the core, so every transition from or to them is missing, and the real crystal can absorb light below these onsets.", "The onsets share the error of HSE06's gap. In our tests on six semiconductors with 4f electrons in the core, HSE06's gap was narrower than the measured one, mostly an edge of absorption, by 0.35 eV on average and by up to 0.6.", "The remaining notes are on the crystal's structure and ground state.", "Pm and Sm are calculated as trivalent, with their 4f electrons held in the core, so those moments and levels are left out. Their PAW files are pslibrary's, regenerated with an added f projector that was set by agreement with VASP.", "Sm's empty 4f level may really lie below the conduction band, and narrow the gap.", "The gap in r²SCAN+rVV10 is typically 20 to 30% too narrow, by our tests.", "With spin–orbit coupling a gap in r²SCAN+rVV10 is usually too narrow, so it needn't be nearer the real one than the gap without.", "The ground state's values with spin–orbit coupling are our DFT code's without it, plus the changes that VASP finds in r²SCAN, since our DFT code can't add it with our PAW files that hold 4f electrons in the core."], "caution": "Some of these results are doubtful; see the notes after them.", "structure": {"cell": {"a": 7.868, "b": 4.542, "c": 8.523, "beta": 107.92}, "sites": [["K", "1a", 0, 0, 0], ["K", "1e", 0.5, 0.5, 0], ["Pm", "1f", 0, 0.5, 0.5], ["Sm", "1g", 0.5, 0, 0.5], ["Te", "2m", 0.2402, 0, 0.7167], ["Te", "2n", 0.2626, 0.5, 0.2839]], "relaxed_in": "r²SCAN+rVV10", "starting_structure": "a calculated one from the Alexandria database"}, "values": {"refractive_index_at_long_wavelengths": 2.52, "electronic_permittivity": 6.35, "refractive_index_at_589_nm": 2.87, "refractive_index_at_589_nm_by_polarisation": {"perpendicular to the ab plane": 2.63, "along b": 2.99, "along a": 2.99}, "birefringence_at_long_wavelengths": 0.187, "birefringence_at_589_nm": 0.358, "abbe_number": null, "onset_of_direct_absorption_at_1_per_μm_eV": 2.66, "onset_above_band_gap_eV": 0.8, "onset_of_direct_absorption_at_10_per_μm_eV": 2.78, "direct_absorption_at_589_nm_per_μm": 0, "efficiency_of_an_ideal_solar_cell_0.5_μm_thick_by_direct_absorption_percent": 6.4}, "ground_state": {"method": "r²SCAN+rVV10", "program": "our DFT code", "energy_above_hull_meV_per_atom": 0, "magnetic_order_without_4f_moments": "none"}, "notes_on_the_results": {"notes": ["Every transition is moved up by 0.36 eV, which makes the least direct gap 1.86 eV, as in HSE06. That is also its band gap.", "The transition across r²SCAN+rVV10's least direct gap, at Γ, is forbidden or nearly so: its Kane energy 2|p|²/m is under 0.01 eV. The first transition at that point whose mean Kane energy is 1 eV or more lies 0.82 eV higher.", "Direct absorption that is under 1 per μm, but can still matter in a thick piece, begins at the least direct gap of 1.86 eV.", "Some polarisation reaches 1 per μm at 2.65 eV, and at 2.78 eV all of them do, a spread of 0.13 eV. The first polarisation lies along b and the last perpendicular to the ab plane, 90° apart.", "Up to 9 eV, the mean ε₂, smoothed by 0.1 eV, has peaks of 12 at 3.1 eV and 9.4 at 5.2 eV.", "The mean index rises by 0.5215 from 656 to 486 nm, for an Abbe number of 3.6, which doesn't count, since the crystal absorbs at or near those wavelengths.", "Sunlight (AM1.5G) offers 18.1 mA/cm² above the band gap of 1.86 eV, of which a film 500 nm thick on a mirror, with no reflection at its front, absorbs 4.5. With only the radiative loss of a perfect absorber with that gap, a film's efficiency would be 6.4%.", "Spin–orbit coupling, which is left out, narrows the least direct gap by an estimated 0.29 eV, and may move the onsets by as much.", "The remaining notes are on the crystal's structure and ground state.", "The ground state's band edges weren't searched for again with spin–orbit coupling, so its gap with that may be too wide."]}, "run_times": {"this_property": ["Our DFT code, HSE06 single point with band energies (8 atoms, 54 k-points, bands at 3 k-points): 3.3 min on 16 vCPUs (Intel Xeon).", "Our DFT code, r²SCAN+rVV10 single point with independent-particle optics (8 atoms, 54 k-points, 112 bands, k·p interpolation between the k-points): 96 s on 4 vCPUs (Intel Xeon).", "Our DFT code, r²SCAN+rVV10 single point with independent-particle optics (8 atoms, 54 k-points, 1 k-point for the optics, 25 empty bands): 68 s on 4 vCPUs (Intel Xeon).", "Together these used 63 vCPU-minutes."]}}